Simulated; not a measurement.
{"formula": "FePt2Au", "space_group": "P4/mmm", "property": "magnetic moments under pressure", "method": {"name": "r²SCAN, from cells of slightly less and more volume with the shape and atoms relaxed, at 0 K", "program": "dft", "known_error": "In our tests of r²SCAN on three strongly magnetic metals, the net moment's fall with pressure was within 12% of the measured one in two of them, but three times too small in YFe₂, and in 29 crystals whose d ln m/d ln V was 1 or more, another meta-GGA found no magnetic order in half, and typically differed by a factor of two in the rest."}, "notes": ["The values leave out spin–orbit coupling.", "The remaining notes are on the crystal's structure and ground state.", "r²SCAN puts the magnetic metals Cr, Fe and Co too low in energy beside many of their compounds, so one that has been made can seem unstable, most of all where that element is among its competing phases.", "r²SCAN can give a metal moments that are too large, or that the real one lacks, and can choose the wrong order."], "values": {"log_moment_slope_with_log_volume": 0.34, "hydrostatic_bulk_modulus_GPa": 200}, "structure": {"cell": {"a": 2.851, "c": 7.509}, "sites": [["Fe", "1a", 0, 0, 0], ["Pt", "2h", 0.5, 0.5, 0.222], ["Au", "1b", 0, 0, 0.5]], "relaxed_in": "r²SCAN", "starting_structure": "a calculated one from the Alexandria database"}, "ground_state": {"method": "r²SCAN", "program": "dft", "energy_above_hull_meV_per_atom": 31, "magnetic_order": "ferromagnetic"}, "notes_on_the_results": {"notes": ["With 2% less and more volume (steps of 0.02 in ln V), and the shape and atoms relaxed, in the same magnetic order, the pressure changes by +4.23 and −3.79 GPa, which is a bulk modulus of 200 GPa. Each 1% of volume changes a by 0.36% and c by 0.29%.", "The integral of the spin density's size, which is 1.12 μB per atom, changes by −0.72% when squeezed and by +0.63% when stretched, so d ln m/d ln V is 0.34. The net moment changes by −0.027 and +0.023 μB per formula unit."]}, "run_times": {"this_property": ["r²SCAN relaxation in a fixed cell, 5 runs (4 atoms, 3,468 k-points, spin-polarised): from 17 s (1 step) to 45 s (3 steps) on 16 vCPUs (Intel Xeon), summing to 2.4 min."]}}